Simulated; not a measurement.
{"title": "CH₃* + H* → CH₄(g), at two neighbouring atoms of a step's edge (Si–CH₃ and Ge–H) on otherwise H-covered Si(001)-2×1 with unrebonded SB steps", "sort": "recombinative desorption", "process": "epitaxy on Si from the vapour, or its doping, pretreatment or contamination", "equation": "CH₃* + H* → CH₄(g)", "surface": "H-covered Si(001)-2×1 with unrebonded SB steps: a strip of the top layer, three dimers long, that repeats every eight surface spacings. The steps cross its dimer rows, and each atom of their edges keeps a dangling bond. Each dangling bond bears H, except at the reacting site. The site is two neighbouring atoms of a step's edge (Si and Ge), of which the first bears CH₃ and the second H. In the equation, * marks a group on the surface.", "series": [{"series": "recombinative desorption, as the face changes (reaction: CH₃* + H* → CH₄(g); crystal: Si; cover of the other sites: H; site's atoms: Si and Ge)", "what_changes": "the face", "here": "(001)-2×1 with unrebonded SB steps, at two neighbouring atoms of a step's edge (Si–CH₃ and Ge–H)"}, {"series": "recombinative desorption, as the reaction changes (crystal: Si; face: (001)-2×1 with unrebonded SB steps; cover of the other sites: H; site: two neighbouring atoms of a step's edge; site's atoms: Si and Ge)", "what_changes": "the reaction", "here": "CH₃* + H* → CH₄(g), at two neighbouring atoms of a step's edge (Si–CH₃ and Ge–H)"}, {"series": "recombinative desorption, as the site's atoms change (reaction: CH₃* + H* → CH₄(g); crystal: Si; face: (001)-2×1 with unrebonded SB steps; cover of the other sites: H; site: two neighbouring atoms of a step's edge)", "what_changes": "the site's atoms", "here": "at two neighbouring atoms of a step's edge (Si–CH₃ and Ge–H)"}], "method": {"slab": "The slab has 7 atomic layers, and was built at the bulk's r²SCAN+rVV10 lattice constants. Its lowest two layers are held, as is the underside's ending of H. The top's reconstruction and cover were chosen, and weren't tested against others. For this record DFT relaxed all but the 128 held atoms of the slab's 307 (GeSi₂₀₃CH₁₀₂), in a periodic cell of 15.37 by 30.75 Å at 90° (4.73 nm²) that is 25 Å high.", "dft": "Plane-wave PAW DFT in our DFT code, with a cutoff of 510 eV (around which the plane waves fade out), the single k-point (0.25, 0.25), Gaussian smearing of 0.02 eV and a dipole correction. Each gas is one molecule in a box, at the same cutoff. Structures were converged on r²SCAN+rVV10's own forces, to 0.03 eV/Å unless a doubt says otherwise, by our optimiser, in which a learned potential only chooses the next point. Each energy is then a single point with a search for lower electronic states, magnetic ones included. The values in HSE06-D3(BJ), rev-vdW-DF2 and RPBE are such single points on r²SCAN+rVV10's structures, and not those methods' own minima or saddles. RPBE has no dispersion term, so can put a state that dispersion binds, as it does a large adsorbed molecule, far too high.", "search": "Paths were searched with the potential PET-MAD (PET-MAD-S 1.6, learned from r²SCAN without spin), with D3(BJ) added. From 1 choice of reacting atoms it relaxed 95 poses with the bonds half made, tried to climb from 1 of them to saddles, and drove the bonds from 10 other starts, and found 10 paths, repeats included. 2 of the lowest paths were then tried in DFT. The record gives one that runs downhill from the gas if there is one, and otherwise the lowest, preferring those without side reactions. Each saddle has a negative curvature in DFT, and was followed down on both sides. A lower path, or another reaction altogether, may exist.", "clusters": "A value “on a cluster” is the slab's in HSE06-D3(BJ), plus the named method's less HSE06-D3(BJ)'s on CH16GeSi6, which is cut from each structure around the reacting atoms, with H on its 10 cut bonds. A gas is its own cluster. Those runs are our DFT code's, all-electron and scalar-relativistic, with the functionals in x2c-TZVPPall with added diffuse functions, and with no counterpoise correction. CCSD(T) is on restricted Hartree–Fock orbitals, with a frozen core and frozen natural orbitals, in x2c-TZVPPall, and MP2 adds the step to x2c-QZVPPall with diffuse functions, without extrapolating. Whatever the cluster leaves out, such as most of a molecule's binding by dispersion, stays the hybrid's. As a test of the cut, the change from r²SCAN+rVV10 to HSE06-D3(BJ) in the barrier differs by 0.00 eV between cluster and slab, or 0% of that value.", "zero_point_terms": "They are harmonic, from the vibrations of 14 atoms at and around the reacting bonds, with all the others held. Each is for r²SCAN+rVV10's own states, and needn't suit a method whose value is between others.", "warnings": "The optimiser's points go through the program's interface for dynamics, which can warn of a trajectory's energy whenever the search jumps to an unrelated structure. A real change of electronic state at a given structure shows against its single point, and is then listed as a doubt."}, "known_errors": ["This sort of step missed our check against measurements. Against 6 measured barriers to the desorption of H₂ from Si, Ge and diamond, and of HCl and HBr from Ge, with zero-point terms added and the lowest of our mechanisms for each, r²SCAN+rVV10 was off by 0.33 eV on average (15% of their mean size), and too high in 4. On the same structures the error was 0.34 eV (15%) in HSE06-D3(BJ), 0.43 eV (19%) in rev-vdW-DF2, 0.49 eV (21%) in RPBE. Of 8 differences over 0.3 eV between those cases, r²SCAN+rVV10 had the right sign in 8, and was off by 0.63 eV (39%) on average. Most of the references rest on desorption peaks with an assumed prefactor, and are uncertain by about 15%. The largest misses, on diamond, are each for one mechanism. ", "In 94 random steps of this kind, a second search with two to four times the tries found a path more than 0.1 eV lower, or one with no barrier, in 6, where barriers averaged 1.0 eV. Six slower ones hadn't ended, and neither search can find a mechanism that wasn't among its routes.", "On our structures, mostly of non-metals, VASP's single points repeated 133 of r²SCAN+rVV10's barriers to 0.008 eV on average (1% of their mean size), and 159 reaction energies to 0.012 eV (1%). A finer k-mesh moved such values by under 0.01 eV on average (under 1%), and by 0.17 eV at most.", "Energies are electronic ones, extrapolated to no smearing, with no zero-point, thermal or entropy terms and no spin–orbit coupling. They hold for this slab and coverage, and the slab's size wasn't varied for this case."], "doubts": ["Some of these results are doubtful; see the notes after them."], "reacting_bonds": {"site_and_mechanism": "the two groups join and leave", "bonds_to_form": ["C304–H303"], "bonds_to_break": ["Si27–C304", "Ge28–H303"]}, "outcome": "One saddle was found on the path.", "values": [{"quantity": "barrier", "definition": "The energy of the saddle less that of the surface before the step.", "eV": {"r²SCAN+rVV10": 2.7, "CCSD(T) on a cluster": 3.0, "HSE06-D3(BJ)": 2.75, "rev-vdW-DF2": 2.49, "RPBE": 2.56, "ωB97M-V on a cluster": 3.0}, "agreement": "The slab's 3 methods with dispersion span 0.26 eV, or 10% of r²SCAN+rVV10's value.", "zero_point_term_to_add_eV": {"r²SCAN+rVV10": -0.11}}, {"quantity": "reverse barrier", "definition": "The energy of the saddle less that of the path's end.", "eV": {"r²SCAN+rVV10": 1.16, "CCSD(T) on a cluster": null, "HSE06-D3(BJ)": 1.19, "rev-vdW-DF2": 0.99, "RPBE": 1.35, "ωB97M-V on a cluster": null}, "agreement": "The slab's 3 methods with dispersion span 0.20 eV, or 17% of r²SCAN+rVV10's value.", "zero_point_term_to_add_eV": {"r²SCAN+rVV10": -0.13}}, {"quantity": "reaction energy", "definition": "The energy of the products apart less that of the surface before the step. It's negative where the step releases energy. The surface after is the lowest of 3 relaxed forms.", "eV": {"r²SCAN+rVV10": 1.68, "CCSD(T) on a cluster": null, "HSE06-D3(BJ)": 1.74, "rev-vdW-DF2": 1.64, "RPBE": 1.11, "ωB97M-V on a cluster": null}, "agreement": "The slab's 3 methods with dispersion agree on the sign, and span 0.10 eV, or 6% of r²SCAN+rVV10's value. RPBE, without dispersion, has the same sign as r²SCAN+rVV10.", "zero_point_term_to_add_eV": {"r²SCAN+rVV10": 0.01}}, {"quantity": "reaction energy before anything leaves", "definition": "The energy of the path's end less that of the surface before the step.", "eV": {"r²SCAN+rVV10": 1.54, "CCSD(T) on a cluster": null, "HSE06-D3(BJ)": 1.56, "rev-vdW-DF2": 1.5, "RPBE": 1.21, "ωB97M-V on a cluster": null}, "agreement": "The slab's 3 methods with dispersion agree on the sign, and span 0.06 eV, or 4% of r²SCAN+rVV10's value. RPBE, without dispersion, has the same sign as r²SCAN+rVV10.", "zero_point_term_to_add_eV": {"r²SCAN+rVV10": 0.02}}, {"quantity": "desorption energy of what leaves", "definition": "The energy of the products apart less that of the path's end. It includes the surface's relaxation afterwards, and no barrier to it was searched for.", "eV": {"r²SCAN+rVV10": 0.14, "CCSD(T) on a cluster": null, "HSE06-D3(BJ)": 0.18, "rev-vdW-DF2": 0.14, "RPBE": -0.1, "ωB97M-V on a cluster": null}, "agreement": "The slab's 3 methods with dispersion agree on the sign, and span 0.04 eV, or 29% of r²SCAN+rVV10's value. RPBE, without dispersion, has the opposite sign to r²SCAN+rVV10.", "zero_point_term_to_add_eV": {"r²SCAN+rVV10": -0.02}}], "rate_constants": {"about": "log₁₀ of rates in s⁻¹ over one saddle at one site, by harmonic transition-state theory. Each takes its method's energies, and r²SCAN+rVV10's quantum vibrations of the atoms that the zero-point terms cover, with those under 50 cm⁻¹ raised to that. The spread is that of the methods with dispersion. It isn't the whole error, since tunnelling, other paths, anharmonic motion and the other atoms' entropy are left out. None is given where a barrier is too low for the theory, or from a molecule that the method binds by under 3kT. They haven't been checked against measurements, and aren't rates of growth or etching.", "tables": [{"of": "From the surface before the step over the saddle.", "rates": [{"celsius": 400, "log10_per_second": {"r²SCAN+rVV10": -6.6, "CCSD(T) on a cluster": -8.9, "HSE06-D3(BJ)": -7.0, "rev-vdW-DF2": -5.1, "RPBE": -5.6, "ωB97M-V on a cluster": -8.9}, "spread_in_decades": 3.8}, {"celsius": 600, "log10_per_second": {"r²SCAN+rVV10": -2.1, "CCSD(T) on a cluster": -3.9, "HSE06-D3(BJ)": -2.4, "rev-vdW-DF2": -0.9, "RPBE": -1.3, "ωB97M-V on a cluster": -3.8}, "spread_in_decades": 3.0}, {"celsius": 800, "log10_per_second": {"r²SCAN+rVV10": 0.7, "CCSD(T) on a cluster": -0.7, "HSE06-D3(BJ)": 0.5, "rev-vdW-DF2": 1.7, "RPBE": 1.4, "ωB97M-V on a cluster": -0.7}, "spread_in_decades": 2.4}, {"celsius": 1000, "log10_per_second": {"r²SCAN+rVV10": 2.7, "CCSD(T) on a cluster": 1.5, "HSE06-D3(BJ)": 2.5, "rev-vdW-DF2": 3.5, "RPBE": 3.2, "ωB97M-V on a cluster": 1.5}, "spread_in_decades": 2.0}]}]}, "notes": ["CCSD(T) on a cluster gave no energy for the path's end and the surface after the step. A closed shell or a doublet on the cluster can't stand for the slab's spin.", "ωB97M-V on a cluster gave no energy for the path's end and the surface after the step. A closed shell or a doublet on the cluster can't stand for the slab's spin."], "states": {"about": "All of these are r²SCAN+rVV10's, unless a key names another method. An atom's number is its place in the cell, and a bonded neighbour is any atom within about 1.3 times the sum of the covalent radii, which at a saddle can be a mere contact. Energies count from the surface before the step, with any arriving gas far away. An imaginary wavenumber is from DFT's curvature along a direction that the optimiser's model gave, so its size is a lower limit. Stiff vibrations are the harmonic ones above 1300 cm⁻¹, of the atoms around the reacting bonds alone. Bader's charges are left out where their basins were doubtful, and on a slab with covalent bonds between like atoms, where their signs can mislead. Löwdin's are on another scale, and are too positive by the electrons that their orbitals miss, as their mean shows. Atoms' moments are Hirshfeld's. A slab's gap and edges are those of the whole thin slab at its k-points, surface states and underside included, so they aren't the material's own. Those points omit Γ, so they can overstate even the slab's gap, and serve only to compare states. Where a molecule has no bound empty level, its LUMO is a state of its box. The dipole is the whole cell's, and is positive where its positive end is on top.", "in_order": [{"state": "the surface before the step", "is": "a minimum", "energy_eV": 0.0, "lengths_Å": {"C304–H303": 3.88, "Si27–C304": 1.89, "Ge28–H303": 1.54}, "stiff_vibrations_per_cm": [1439, 1445, 2036, 2147, 2163, 3019, 3099, 3119], "bonded_neighbours_Å": {"Si27": "C304 1.89, Si59 2.35, Si3 2.35, Si58 2.36", "Ge28": "H303 1.54, Si59 2.39, Si4 2.40, Si60 2.40", "H303": "Ge28 1.54", "C304": "H307 1.09, H305 1.09, H306 1.09, Si27 1.89"}, "loewdin_charges_e": {"Si27": 0.35, "Ge28": 0.0, "H303": -0.03, "C304": -0.72, "mean of all atoms": 0.04}, "gap_eV": {"r²SCAN+rVV10": 1.98, "HSE06-D3(BJ)": 2.43}, "band_edges_from_the_vacuum_eV": {"r²SCAN+rVV10": {"highest_filled": -5.37, "lowest_empty": -3.39}, "HSE06-D3(BJ)": {"highest_filled": -5.63, "lowest_empty": -3.19}}, "dipole_e_Å": 0.5}, {"state": "the path's start", "is": "a minimum", "energy_eV": 0.0, "lengths_Å": {"C304–H303": 3.88, "Si27–C304": 1.89, "Ge28–H303": 1.54}}, {"state": "the saddle", "is": "a saddle", "energy_eV": 2.7, "lengths_Å": {"C304–H303": 1.35, "Si27–C304": 2.12, "Ge28–H303": 1.97}, "angles_deg": {"Si27–C304–H303": 78, "Ge28–H303–C304": 169}, "imaginary_wavenumber_per_cm": 1175, "stiff_vibrations_per_cm": [1345, 1416, 1464, 2141, 2150, 2800, 3028, 3126], "bonded_neighbours_Å": {"Si27": "C304 2.12, Si59 2.31, Si3 2.34, Si58 2.40", "Ge28": "H303 1.97, Si59 2.39, Si4 2.41, Si60 2.45", "H303": "C304 1.35, Ge28 1.97", "C304": "H306 1.09, H305 1.09, H307 1.12, H303 1.35, Si27 2.12"}, "loewdin_charges_e": {"Si27": 0.31, "Ge28": -0.27, "H303": 0.19, "C304": -0.69, "mean of all atoms": 0.04}, "gap_eV": {"r²SCAN+rVV10": 1.72, "HSE06-D3(BJ)": 2.11}, "dipole_e_Å": 0.57}, {"state": "the path's end", "is": "a minimum", "energy_eV": 1.54, "lengths_Å": {"C304–H303": 1.09, "Si27–C304": 3.85, "Ge28–H303": 3.35}, "bonded_neighbours_Å": {"Si27": "Si59 2.32, Si3 2.34, Si58 2.34", "Ge28": "Si59 2.38, Si4 2.39, Si60 2.39", "H303": "C304 1.09", "C304": "H307 1.09, H305 1.09, H306 1.09, H303 1.09"}, "loewdin_charges_e": {"Si27": 0.01, "Ge28": -0.07, "H303": 0.18, "C304": -0.64, "mean of all atoms": 0.04}, "moments_muB": {"cell": 2.0, "Si27": 0.57, "Ge28": 0.54}, "gap_eV": {"r²SCAN+rVV10": 0.98, "HSE06-D3(BJ)": 1.36}, "dipole_e_Å": 0.45}, {"state": "the surface after the step", "is": "a minimum", "stiff_vibrations_per_cm": [2158, 2165], "bonded_neighbours_Å": {"Si27": "Si59 2.32, Si3 2.34, Si58 2.35", "Ge28": "Si59 2.37, Si4 2.39, Si60 2.40"}, "loewdin_charges_e": {"Si27": 0.01, "Ge28": -0.07, "mean of all atoms": 0.04}, "moments_muB": {"cell": 2.0, "Si27": 0.59, "Ge28": 0.56}, "gap_eV": {"r²SCAN+rVV10": 0.99, "HSE06-D3(BJ)": 1.36}, "band_edges_from_the_vacuum_eV": {"r²SCAN+rVV10": {"highest_filled": -5.03, "lowest_empty": -4.04}, "HSE06-D3(BJ)": {"highest_filled": -5.22, "lowest_empty": -3.86}}, "dipole_e_Å": 0.43}, {"state": "the leaving gas", "is": "a molecule of CH₄", "lengths_Å": {"C304–H303": 1.09}, "bonded_neighbours_Å": {"H303": "C304 1.09", "C304": "H307 1.09, H306 1.09, H303 1.09, H305 1.09"}, "loewdin_charges_e": {"H303": 0.21, "C304": -0.65, "mean of all atoms": 0.04}, "homo_lumo_gap_eV": {"r²SCAN+rVV10": 9.73, "HSE06-D3(BJ)": 10.18}}]}, "structures": {"about": "Positions in Å of the reacting groups and the atoms that hold them, with the vacuum along +z. The slab is periodic in its plane, so two bonded atoms may be printed a cell apart. The minima and saddles are r²SCAN+rVV10's.", "the path's start": "Si3 8.39 15.46 14.98; Si4 10.80 15.44 15.03; Si27 7.73 13.52 13.83; Ge28 11.46 13.48 13.81; Si58 5.77 13.51 12.50; Si59 9.57 13.37 12.37; Si60 13.47 13.48 12.49; H303 11.46 12.24 14.72; C304 7.61 12.15 15.12; H305 8.59 11.79 15.43; H306 7.09 12.54 16.00; H307 7.03 11.31 14.74", "the saddle": "Si3 8.43 15.47 14.98; Si4 10.83 15.39 14.98; Si27 7.93 13.59 13.67; Ge28 11.36 13.27 13.96; Si58 5.80 13.43 12.56; Si59 9.73 13.48 12.23; Si60 13.37 13.43 12.57; H303 9.67 12.48 14.58; C304 8.48 12.16 15.13; H305 8.77 11.11 15.03; H306 8.68 12.53 16.13; H307 7.37 12.05 15.10", "the path's end": "Si3 8.39 15.39 15.01; Si4 10.79 15.41 15.04; Si27 7.75 13.53 13.73; Ge28 11.48 13.49 13.79; Si58 5.76 13.48 12.49; Si59 9.60 13.37 12.34; Si60 13.49 13.47 12.49; H303 9.60 11.43 15.65; C304 9.41 11.71 16.68; H305 9.87 10.97 17.34; H306 9.84 12.69 16.88; H307 8.34 11.74 16.86"}, "notes_on_the_results": {"doubts": ["A further relaxation, which began with an unpaired electron on each lone dangling bond, lowered the path's end by 0.23 eV and the surface after the step by 0.28 eV in r²SCAN+rVV10, and the values use that form. The way to it wasn't calculated, and any other state with two such bonds may be too high by about as much.", "The total spin changes between the saddle and the path's end. The crossing between the spin states wasn't calculated, and may lie higher or slow the step.", "The program warned of the electronic state or energy of the path's end (changed order).", "The program warned of the electronic state or energy of the surface after the step (changed order)."]}, "run_times": ["relaxations with the learned potential PET-MAD and D3(BJ) (307 atoms): 69 s on 8 vCPUs (Intel Xeon).", "search for the step's paths with the learned potential PET-MAD and D3(BJ) (307 atoms): 5,390 s on 16 vCPUs (AMD EPYC).", "r²SCAN+rVV10 relaxation in our DFT code, with the learned potential PET-MAD choosing the steps, 7 runs (302 to 309 atoms): 155 to 1,122 s each on 16 vCPUs (AMD EPYC, Intel Xeon).", "a run of our DFT code that needed more memory, 10 runs (302 to 307 atoms): 198 to 636 s each on 16 vCPUs (AMD EPYC, Intel Xeon).", "r²SCAN+rVV10 single point in our DFT code, with a search for lower electronic states, 10 runs (302 to 307 atoms): 297 to 1,442 s each on 32 vCPUs (AMD EPYC, Intel Xeon).", "r²SCAN+rVV10 search for saddles and their ends in our DFT code, with the learned potential PET-MAD choosing the steps (307 atoms): 2,757 s on 16 vCPUs (AMD EPYC).", "r²SCAN+rVV10 relaxation of a molecule in our DFT code, with the learned potential PET-MAD choosing the steps (5 atoms): 40 s on 8 vCPUs (Intel Xeon).", "r²SCAN+rVV10 single point of a molecule in our DFT code, with a search for lower electronic states (5 atoms): 62 s on 8 vCPUs (Intel Xeon).", "r²SCAN+rVV10 relaxation in our DFT code, with the learned potential PET-MAD choosing the steps (307 atoms): 872 s on 32 vCPUs (Intel Xeon).", "rev-vdW-DF2 single point of a molecule in our DFT code, with a search for lower electronic states (5 atoms): 26 s on 8 vCPUs (Intel Xeon).", "RPBE single point of a molecule in our DFT code, with a search for lower electronic states (5 atoms): 7 s on 8 vCPUs (Intel Xeon).", "HSE06-D3(BJ) single point of a molecule in our DFT code, with a search for lower electronic states (5 atoms): 12 s on 8 vCPUs (Intel Xeon).", "rev-vdW-DF2 single point in our DFT code, with a search for lower electronic states (307 atoms): 290 s on 32 vCPUs (AMD EPYC 9755).", "RPBE single point in our DFT code, with a search for lower electronic states (307 atoms): 307 s on 16 vCPUs (AMD EPYC).", "HSE06-D3(BJ) single point in our DFT code, with a search for lower electronic states (307 atoms): 2,321 s on 32 vCPUs (AMD EPYC 9755).", "rev-vdW-DF2 single points on 3 structures in our DFT code, with a search for lower electronic states (307 atoms): 918 s on 32 vCPUs (Intel Xeon).", "RPBE single points on 3 structures in our DFT code, with a search for lower electronic states (307 atoms): 1,019 s on 32 vCPUs (Intel Xeon).", "HSE06-D3(BJ) single points on 3 structures in our DFT code, with a search for lower electronic states (307 atoms): 8,219 s on 32 vCPUs (AMD EPYC 9755).", "r²SCAN+rVV10 force constants by finite differences in our DFT code, 3 runs (302 to 307 atoms): 3,929 to 16,399 s each on 16 vCPUs (AMD EPYC, Intel Xeon).", "r²SCAN+rVV10 force constants by finite differences in our DFT code (307 atoms): 7,862 s on 32 vCPUs (Intel Xeon).", "r²SCAN+rVV10 force constants by finite differences in our DFT code (5 atoms): 132 s on 8 vCPUs (Intel Xeon).", "single points of a molecule or a capped cluster in HSE06-D3(BJ), ωB97M-V, r²SCAN+rVV10, in a triple-zeta basis, in our DFT code, 3 runs (5 to 24 atoms): 5 to 38 s each on 8 vCPUs (AMD EPYC).", "CCSD(T) of a molecule or a capped cluster in a triple-zeta basis, with MP2 in a quadruple-zeta one, in our DFT code, 2 runs (24 atoms): 240 to 650 s each on 16 vCPUs (AMD EPYC, Intel Xeon).", "CCSD(T) of a molecule or a capped cluster in a triple-zeta basis, with MP2 in a quadruple-zeta one, in our DFT code (5 atoms): 5 s on 8 vCPUs (AMD EPYC)."]}